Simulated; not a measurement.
{"material": "amorphous Si₀.₇Mg₀.₃O₁.₇ on SiGe", "family": "amorphous insulators on silicon, germanium and other cubic channels", "design": {"channel": "SiGe", "host": "Si", "guest": "Mg", "share": 0.3, "nitrogen": 0}, "what": "one periodic stack of amorphous Si₀.₇Mg₀.₃O₁.₇ and SiGe(001), with two interfaces", "formula": "Mg15Ge44O101Si79", "method": "A stack is periodic, with two abrupt interfaces on SiGe(001), and has no native oxide, interlayer, hydrogen or fixed charge. The insulator has just enough extra anions to take the electrons of the faces' cut bonds. The channel is an unstrained, ordered cell of eight atoms, and not a random alloy. The insulator was melted and quenched between the faces by the learned potential PET-MAD, with every mass set to 25 u, under restraints that keep the channel whole, its back bonds free of anions, the anions apart and the film unpolarised. Then r²SCAN relaxed it for up to about eight steps at one k-point, with the channel's inner planes held, and lined up the two sides by the potentials at their atoms. The insulator's edges are medians over 6 cells of the glass alone, which PET-MAD quenched and r²SCAN relaxed. They are from PBE0 with 1/ε∞ of exact exchange, in one snapshot of PET-MAD's zero-point and 300 K vibrations. The channel's edges are HSE06's at r²SCAN's lattice, with the valence edge raised as spin–orbit coupling raises r²SCAN's. The code is our DFT code, but for the channel's lattice and spin–orbit shift and the glass's ε∞, which are VASP's.", "check_against_measurements": {"summary": "This method failed its check, against internal photoemission from one group on 12 channels and photoemission from seven groups on silicon. Between channels, a change in the insulator's conduction edge over the channel's valence edge was 0.68 eV off (root mean square), where 0.5 was allowed and predicting no change gives 0.70. A change of insulator was 0.69 eV off for electrons, against 0.64, and 0.87 for holes, against 0.92. Without silica, both were about twice as far off as predicting no change. Against internal photoemission, the conduction edges of insulators other than silica lay 0.5 eV too low on silicon, on average, and 0.5 eV too high on germanium. Barriers for holes were 0.7 eV too high on average, and Al₂O₃'s and HfO₂'s on silicon 0.9 to 2.3 eV too high. Nine of the alloy channels weren't compared, SiGe among them. The channel's gap, which the barrier for electrons subtracts, is unchecked, as are the density, the permittivity and the bonds.", "properties": {}}, "caveats": ["The potential feels no long-range field, and it sets where the ions near the interface end up, and so the interface's dipole. Melting eight pairs again in r²SCAN moved their mean barriers by up to 0.7 eV, and the standard errors leave that out.", "A stack has a gap if r²SCAN gives it over 0.3 eV at its one k-point. The others are averaged in, and the mean is unsound if they are the majority.", "By our own rule, a cell is partly crystallised if its cations' strongest Bragg peak is over half a perfect crystal's. Glassy ones have 0.15 to 0.4 of it, and some lie between.", "The hybrid's gaps of these glasses can miss those of real films by about 2 eV either way. Silica's is 9.9 eV against a measured 8.9 (Afanas'ev and Stesmans, 2000)."], "this_stack": {"electron_barrier_ev": 1.506, "hole_barrier_ev": 6.057, "r2scan_gap_at_one_k_point_ev": 0.413}, "mean_of_all_stacks": {"electron_barrier_ev": 2.66, "hole_barrier_ev": 4.903, "percent_with_a_gap": 100.0}, "partly_crystallised": false, "strongest_bragg_peak_of_the_cations": 0.151, "mean_atom_of_the_channel_faces": {"bonds_to_insulator_anions": 2.062, "bonds_to_insulator_cations": 0.0, "bonds_along_the_face": 0.0, "share_with_under_four_bonds": 0.062}, "largest_force_left_ev_angstrom": 0.124, "quench_ps": 13.8, "structure_from_learned_potential": {"lattice_angstrom": [[11.106, 0.0, 0.0], [0.0, 11.106, 0.0], [0.0, 0.0, 33.326]], "sites_fractional": [["Si", 0.0314, 0.0181, 0.4218], ["Ge", 0.2322, 0.238, 0.4238], ["Si", 0.9771, 0.4699, 0.4174], ["Ge", 0.2788, 0.7772, 0.4137], ["Si", 0.5115, 0.9144, 0.4369], ["Ge", 0.757, 0.2777, 0.4151], ["Si", 0.5355, 0.52, 0.4133], ["Ge", 0.7472, 0.7192, 0.4097], ["Si", 0.1162, 0.3653, 0.3762], ["Ge", 0.3953, 0.1196, 0.3834], ["Si", 0.1234, 0.8824, 0.3758], ["Ge", 0.386, 0.6246, 0.3742], ["Si", 0.6223, 0.3779, 0.3703], ["Ge", 0.8811, 0.1213, 0.3804], ["Si", 0.6191, 0.8686, 0.3774], ["Ge", 0.8913, 0.6104, 0.3713], ["Si", 0.9993, 0.244, 0.3339], ["Ge", 0.2558, 0.0103, 0.336], ["Si", 0.0069, 0.7515, 0.334], ["Ge", 0.2443, 0.4977, 0.3356], ["Si", 0.4968, 0.2469, 0.334], ["Ge", 0.746, 0.0015, 0.337], ["Si", 0.5046, 0.7502, 0.3324], ["Ge", 0.7492, 0.5021, 0.3308], ["Si", 0.1223, 0.125, 0.2916], ["Ge", 0.3778, 0.375, 0.2916], ["Si", 0.1223, 0.625, 0.2916], ["Ge", 0.3778, 0.875, 0.2916], ["Si", 0.6223, 0.125, 0.2916], ["Ge", 0.8778, 0.375, 0.2916], ["Si", 0.6223, 0.625, 0.2916], ["Ge", 0.8778, 0.875, 0.2916], ["Si", 0.0027, 0.0, 0.2499], ["Ge", 0.2472, 0.25, 0.2499], ["Si", 0.0027, 0.5, 0.2499], ["Ge", 0.2472, 0.75, 0.2499], ["Si", 0.5027, 0.0, 0.2499], ["Ge", 0.7472, 0.25, 0.2499], ["Si", 0.5027, 0.5, 0.2499], ["Ge", 0.7472, 0.75, 0.2499], ["Si", 0.1223, 0.375, 0.2083], ["Ge", 0.3778, 0.125, 0.2083], ["Si", 0.1223, 0.875, 0.2083], ["Ge", 0.3778, 0.625, 0.2083], ["Si", 0.6223, 0.375, 0.2083], ["Ge", 0.8778, 0.125, 0.2083], ["Si", 0.6223, 0.875, 0.2083], ["Ge", 0.8778, 0.625, 0.2083], ["Si", 0.0027, 0.25, 0.1666], ["Ge", 0.2472, 0.0, 0.1666], ["Si", 0.0027, 0.75, 0.1666], ["Ge", 0.2472, 0.5, 0.1666], ["Si", 0.5027, 0.25, 0.1666], ["Ge", 0.7472, 0.0, 0.1666], ["Si", 0.5027, 0.75, 0.1666], ["Ge", 0.7472, 0.5, 0.1666], ["Si", 0.1223, 0.125, 0.125], ["Ge", 0.3778, 0.375, 0.125], ["Si", 0.1223, 0.625, 0.125], ["Ge", 0.3778, 0.875, 0.125], ["Si", 0.6223, 0.125, 0.125], ["Ge", 0.8778, 0.375, 0.125], ["Si", 0.6223, 0.625, 0.125], ["Ge", 0.8778, 0.875, 0.125], ["Si", 0.0038, 0.0012, 0.0841], ["Ge", 0.2471, 0.2533, 0.0825], ["Si", 0.0051, 0.5041, 0.0832], ["Ge", 0.2472, 0.7502, 0.0835], ["Si", 0.51, 0.9974, 0.0848], ["Ge", 0.7411, 0.2554, 0.0832], ["Si", 0.5002, 0.502, 0.0818], ["Ge", 0.7478, 0.7544, 0.0813], ["Si", 0.128, 0.3871, 0.0409], ["Ge", 0.3861, 0.1241, 0.0463], ["Si", 0.1083, 0.8633, 0.0438], ["Ge", 0.3902, 0.6398, 0.0405], ["Si", 0.6036, 0.3677, 0.0381], ["Ge", 0.8924, 0.1464, 0.046], ["Si", 0.6304, 0.8855, 0.0388], ["Ge", 0.8953, 0.6434, 0.0402], ["Si", 0.9826, 0.2915, 0.0011], ["Ge", 0.2573, 0.9857, 0.011], ["Si", 0.0152, 0.7034, 0.9815], ["Ge", 0.2493, 0.5251, 0.9992], ["Si", 0.5133, 0.2062, 0.9955], ["Ge", 0.7579, 0.0386, 0.003], ["Si", 0.4812, 0.7924, 0.9979], ["Ge", 0.762, 0.4893, 0.0102], ["O", 0.8341, 0.8631, 0.9169], ["O", 0.5515, 0.5027, 0.5999], ["O", 0.2306, 0.1944, 0.9003], ["O", 0.5294, 0.8239, 0.7922], ["O", 0.1849, 0.5803, 0.7612], ["O", 0.5915, 0.3938, 0.785], ["O", 0.9889, 0.0283, 0.6449], ["O", 0.8672, 0.3802, 0.9939], ["O", 0.3788, 0.0136, 0.9091], ["O", 0.0536, 0.54, 0.4498], ["Si", 0.3231, 0.065, 0.8083], ["Si", 0.7994, 0.0178, 0.8216], ["O", 0.2306, 0.9389, 0.5901], ["O", 0.51, 0.6061, 0.7645], ["Si", 0.9432, 0.9353, 0.9377], ["O", 0.307, 0.7951, 0.8891], ["O", 0.429, 0.8976, 0.6528], ["O", 0.0037, 0.5888, 0.5695], ["Si", 0.28, 0.8176, 0.5691], ["Mg", 0.2873, 0.3124, 0.529], ["Mg", 0.4741, 0.8533, 0.9096], ["O", 0.8229, 0.879, 0.8375], ["O", 0.3577, 0.6798, 0.8208], ["O", 0.5241, 0.1442, 0.5187], ["O", 0.8115, 0.906, 0.5148], ["O", 0.5108, 0.6691, 0.6534], ["O", 0.7733, 0.5519, 0.7979], ["O", 0.4101, 0.5917, 0.8932], ["Si", 0.2254, 0.09, 0.723], ["O", 0.0192, 0.5412, 0.813], ["O", 0.5475, 0.9761, 0.7328], ["Si", 0.5572, 0.9631, 0.7813], ["Si", 0.5075, 0.5014, 0.5022], ["O", 0.8678, 0.0365, 0.9624], ["O", 0.1854, 0.4054, 0.6942], ["Mg", 0.0479, 0.1678, 0.9133], ["O", 0.2171, 0.5268, 0.6084], ["O", 0.7192, 0.2934, 0.9021], ["O", 0.1242, 0.1194, 0.4383], ["Si", 0.83, 0.033, 0.5382], ["O", 0.9637, 0.0666, 0.5496], ["O", 0.9887, 0.7613, 0.5126], ["O", 0.8676, 0.3839, 0.4338], ["O", 0.7591, 0.5149, 0.9241], ["O", 0.6519, 0.2488, 0.4556], ["O", 0.3448, 0.8402, 0.5264], ["Mg", 0.3825, 0.561, 0.618], ["Si", 0.2649, 0.2834, 0.8617], ["O", 0.8918, 0.7875, 0.6882], ["O", 0.142, 0.3629, 0.8482], ["Si", 0.6433, 0.9719, 0.6078], ["O", 0.4239, 0.2128, 0.9556], ["O", 0.2974, 0.0677, 0.6826], ["O", 0.9624, 0.5928, 0.7351], ["O", 0.7463, 0.1018, 0.857], ["Si", 0.5353, 0.4692, 0.747], ["O", 0.5315, 0.7581, 0.9555], ["O", 0.4788, 0.4693, 0.4563], ["O", 0.9784, 0.9377, 0.4587], ["O", 0.3719, 0.7406, 0.5975], ["Si", 0.8759, 0.5852, 0.907], ["Mg", 0.8603, 0.6944, 0.8088], ["O", 0.037, 0.3765, 0.7578], ["O", 0.1962, 0.2219, 0.7403], ["O", 0.6238, 0.4693, 0.7103], ["Si", 0.3147, 0.669, 0.8672], ["O", 0.0397, 0.2539, 0.9605], ["O", 0.758, 0.1266, 0.5094], ["O", 0.011, 0.2343, 0.6913], ["O", 0.3698, 0.886, 0.9912], ["O", 0.9701, 0.8283, 0.5918], ["O", 0.5262, 0.0638, 0.5997], ["O", 0.1907, 0.4734, 0.5315], ["O", 0.0153, 0.8438, 0.9676], ["Si", 0.4836, 0.7854, 0.6282], ["O", 0.5395, 0.4302, 0.9298], ["Si", 0.4026, 0.4646, 0.9162], ["Mg", 0.3488, 0.0402, 0.624], ["Mg", 0.8756, 0.8812, 0.6404], ["O", 0.6346, 0.1321, 0.9842], ["O", 0.5874, 0.0216, 0.4581], ["Mg", 0.398, 0.9241, 0.7086], ["O", 0.9368, 0.643, 0.9453], ["O", 0.3964, 0.4213, 0.7364], ["O", 0.3022, 0.0304, 0.7591], ["Si", 0.3988, 0.7477, 0.4928], ["Si", 0.497, 0.1711, 0.5656], ["O", 0.6366, 0.4755, 0.5246], ["Si", 0.9823, 0.0886, 0.6882], ["O", 0.9417, 0.2288, 0.8709], ["Si", 0.699, 0.4417, 0.8138], ["O", 0.6372, 0.4685, 0.8576], ["O", 0.6409, 0.6098, 0.4287], ["O", 0.749, 0.014, 0.5788], ["O", 0.2296, 0.9861, 0.8316], ["Si", 0.0859, 0.4999, 0.8553], ["O", 0.8199, 0.757, 0.4552], ["O", 0.3549, 0.1923, 0.5723], ["O", 0.5901, 0.838, 0.599], ["O", 0.1862, 0.595, 0.8674], ["O", 0.4496, 0.6289, 0.5153], ["Si", 0.5665, 0.4139, 0.5636], ["Si", 0.1478, 0.552, 0.569], ["Mg", 0.5749, 0.5063, 0.6585], ["O", 0.699, 0.0005, 0.7862], ["O", 0.2256, 0.0733, 0.9662], ["Si", 0.0508, 0.5241, 0.7656], ["Mg", 0.7063, 0.9901, 0.708], ["Si", 0.4373, 0.7156, 0.7826], ["O", 0.7081, 0.965, 0.6513], ["O", 0.2499, 0.3233, 0.4696], ["Mg", 0.2157, 0.9423, 0.8866], ["O", 0.3107, 0.4626, 0.9535], ["O", 0.3638, 0.3713, 0.8802], ["Mg", 0.2001, 0.502, 0.4737], ["Mg", 0.9688, 0.9729, 0.7596], ["O", 0.8292, 0.6808, 0.8719], ["O", 0.296, 0.6039, 0.6931], ["O", 0.1441, 0.6376, 0.9814], ["O", 0.5143, 0.8045, 0.4705], ["O", 0.7915, 0.3212, 0.8244], ["Si", 0.9725, 0.7376, 0.7232], ["Si", 0.2332, 0.6792, 0.7282], ["O", 0.6218, 0.8298, 0.8786], ["O", 0.4394, 0.4056, 0.5341], ["O", 0.1683, 0.7192, 0.5606], ["O", 0.1193, 0.7598, 0.7146], ["O", 0.4696, 0.0441, 0.8091], ["Si", 0.1048, 0.3122, 0.7181], ["O", 0.3642, 0.9116, 0.429], ["O", 0.2874, 0.698, 0.464], ["O", 0.304, 0.2071, 0.8227], ["Si", 0.7609, 0.8169, 0.8788], ["O", 0.0893, 0.0289, 0.7194], ["Mg", 0.9691, 0.2586, 0.8119], ["Si", 0.798, 0.2362, 0.8665], ["Si", 0.0122, 0.7325, 0.559], ["O", 0.9184, 0.0803, 0.8019], ["Si", 0.3254, 0.1225, 0.9344], ["Si", 0.3254, 0.4573, 0.6952], ["Si", 0.6322, 0.135, 0.4851], ["Mg", 0.0555, 0.9927, 0.5902], ["O", 0.3396, 0.7686, 0.747], ["O", 0.9412, 0.802, 0.7666], ["O", 0.9736, 0.4961, 0.8858], ["O", 0.5922, 0.2779, 0.5779], ["O", 0.4071, 0.43, 0.6577], ["O", 0.0444, 0.9911, 0.908], ["Si", 0.899, 0.8397, 0.4836], ["O", 0.868, 0.0503, 0.7152], ["Si", 0.6599, 0.4277, 0.9031]]}, "structure_after_r2scan": {"lattice_angstrom": [[11.106, 0.0, 0.0], [0.0, 11.106, 0.0], [0.0, 0.0, 33.326]], "sites_fractional": [["Si", 0.0292, 0.0139, 0.4197], ["Ge", 0.233, 0.23, 0.4196], ["Si", 0.9756, 0.4654, 0.4153], ["Ge", 0.2748, 0.7716, 0.4122], ["Si", 0.5068, 0.9102, 0.4337], ["Ge", 0.7553, 0.2755, 0.4135], ["Si", 0.5343, 0.5162, 0.4111], ["Ge", 0.7445, 0.7144, 0.4077], ["Si", 0.1145, 0.3588, 0.3754], ["Ge", 0.4008, 0.1138, 0.3832], ["Si", 0.1217, 0.8782, 0.3747], ["Ge", 0.3827, 0.6207, 0.3735], ["Si", 0.6206, 0.3732, 0.3692], ["Ge", 0.8779, 0.1186, 0.3802], ["Si", 0.6183, 0.8614, 0.3763], ["Ge", 0.8906, 0.6088, 0.3704], ["Si", 0.996, 0.2412, 0.3331], ["Ge", 0.2562, 0.0087, 0.3358], ["Si", 0.0047, 0.75, 0.3329], ["Ge", 0.2409, 0.4934, 0.3348], ["Si", 0.4932, 0.2441, 0.3332], ["Ge", 0.7439, 0.9981, 0.3364], ["Si", 0.5018, 0.7469, 0.3315], ["Ge", 0.7473, 0.4998, 0.3303], ["Si", 0.1223, 0.125, 0.2916], ["Ge", 0.3778, 0.375, 0.2916], ["Si", 0.1223, 0.625, 0.2916], ["Ge", 0.3778, 0.875, 0.2916], ["Si", 0.6223, 0.125, 0.2916], ["Ge", 0.8778, 0.375, 0.2916], ["Si", 0.6223, 0.625, 0.2916], ["Ge", 0.8778, 0.875, 0.2916], ["Si", 0.0027, 0.0, 0.2499], ["Ge", 0.2472, 0.25, 0.2499], ["Si", 0.0027, 0.5, 0.2499], ["Ge", 0.2472, 0.75, 0.2499], ["Si", 0.5027, 0.0, 0.2499], ["Ge", 0.7472, 0.25, 0.2499], ["Si", 0.5027, 0.5, 0.2499], ["Ge", 0.7472, 0.75, 0.2499], ["Si", 0.1223, 0.375, 0.2083], ["Ge", 0.3778, 0.125, 0.2083], ["Si", 0.1223, 0.875, 0.2083], ["Ge", 0.3778, 0.625, 0.2083], ["Si", 0.6223, 0.375, 0.2083], ["Ge", 0.8778, 0.125, 0.2083], ["Si", 0.6223, 0.875, 0.2083], ["Ge", 0.8778, 0.625, 0.2083], ["Si", 0.0027, 0.25, 0.1666], ["Ge", 0.2472, 0.0, 0.1666], ["Si", 0.0027, 0.75, 0.1666], ["Ge", 0.2472, 0.5, 0.1666], ["Si", 0.5027, 0.25, 0.1666], ["Ge", 0.7472, 0.0, 0.1666], ["Si", 0.5027, 0.75, 0.1666], ["Ge", 0.7472, 0.5, 0.1666], ["Si", 0.1223, 0.125, 0.125], ["Ge", 0.3778, 0.375, 0.125], ["Si", 0.1223, 0.625, 0.125], ["Ge", 0.3778, 0.875, 0.125], ["Si", 0.6223, 0.125, 0.125], ["Ge", 0.8778, 0.375, 0.125], ["Si", 0.6223, 0.625, 0.125], ["Ge", 0.8778, 0.875, 0.125], ["Si", 0.0037, 0.0001, 0.084], ["Ge", 0.2467, 0.2526, 0.0828], ["Si", 0.0059, 0.503, 0.0837], ["Ge", 0.2463, 0.75, 0.0837], ["Si", 0.5082, 0.9977, 0.084], ["Ge", 0.7409, 0.2533, 0.0825], ["Si", 0.4977, 0.4989, 0.0812], ["Ge", 0.7482, 0.7538, 0.0814], ["Si", 0.1229, 0.3814, 0.041], ["Ge", 0.3733, 0.1143, 0.0449], ["Si", 0.097, 0.8516, 0.0441], ["Ge", 0.3819, 0.633, 0.0393], ["Si", 0.5921, 0.3571, 0.0363], ["Ge", 0.8875, 0.1391, 0.0439], ["Si", 0.6247, 0.8784, 0.0381], ["Ge", 0.8929, 0.6375, 0.0409], ["Si", 0.9792, 0.2866, 0.0007], ["Ge", 0.2469, 0.9684, 0.0108], ["Si", 0.9979, 0.6829, 0.9804], ["Ge", 0.237, 0.5187, 0.9985], ["Si", 0.5007, 0.1902, 0.9939], ["Ge", 0.7483, 0.0317, 0.002], ["Si", 0.4755, 0.7832, 0.9975], ["Ge", 0.7635, 0.4692, 0.0176], ["O", 0.8092, 0.8472, 0.9151], ["O", 0.5445, 0.4856, 0.5978], ["O", 0.2127, 0.1699, 0.8992], ["O", 0.5228, 0.802, 0.786], ["O", 0.1735, 0.5563, 0.7597], ["O", 0.5828, 0.3651, 0.7821], ["O", 0.9759, 0.0068, 0.6442], ["O", 0.863, 0.3741, 0.991], ["O", 0.3637, 0.9928, 0.9066], ["O", 0.0505, 0.536, 0.4483], ["Si", 0.3046, 0.0387, 0.8086], ["Si", 0.782, 0.9957, 0.8217], ["O", 0.2225, 0.9219, 0.5886], ["O", 0.4975, 0.5795, 0.7648], ["Si", 0.9219, 0.914, 0.9361], ["O", 0.288, 0.7711, 0.8887], ["O", 0.422, 0.8782, 0.6516], ["O", 0.9963, 0.5756, 0.5652], ["Si", 0.2738, 0.8025, 0.5667], ["Mg", 0.2805, 0.3026, 0.524], ["Mg", 0.4574, 0.8324, 0.9092], ["O", 0.8038, 0.8555, 0.8357], ["O", 0.3469, 0.6685, 0.8195], ["O", 0.5202, 0.131, 0.516], ["O", 0.8088, 0.8976, 0.5138], ["O", 0.5017, 0.65, 0.6511], ["O", 0.7594, 0.5242, 0.7969], ["O", 0.397, 0.569, 0.8898], ["Si", 0.2084, 0.0632, 0.723], ["O", 0.004, 0.5182, 0.8103], ["O", 0.53, 0.9676, 0.7312], ["Si", 0.5422, 0.9452, 0.7795], ["Si", 0.5065, 0.4917, 0.5001], ["O", 0.856, 0.0252, 0.959], ["O", 0.1775, 0.3781, 0.6908], ["Mg", 0.0295, 0.14, 0.9188], ["O", 0.2072, 0.511, 0.6051], ["O", 0.6991, 0.2694, 0.9021], ["O", 0.1249, 0.1125, 0.4361], ["Si", 0.8214, 0.025, 0.5369], ["O", 0.9521, 0.059, 0.5516], ["O", 0.9865, 0.7559, 0.5099], ["O", 0.8636, 0.3829, 0.4324], ["O", 0.742, 0.4926, 0.9206], ["O", 0.6489, 0.2427, 0.4541], ["O", 0.342, 0.8273, 0.5251], ["Mg", 0.3733, 0.5409, 0.6148], ["Si", 0.2449, 0.2588, 0.8612], ["O", 0.8854, 0.764, 0.6849], ["O", 0.1198, 0.336, 0.8457], ["Si", 0.6296, 0.958, 0.6049], ["O", 0.4106, 0.1906, 0.9534], ["O", 0.2801, 0.0382, 0.6825], ["O", 0.9525, 0.5691, 0.732], ["O", 0.7281, 0.0778, 0.8571], ["Si", 0.5245, 0.4451, 0.7456], ["O", 0.5232, 0.7451, 0.9547], ["O", 0.4781, 0.4625, 0.4542], ["O", 0.9737, 0.9364, 0.4573], ["O", 0.3631, 0.7237, 0.5956], ["Si", 0.8599, 0.563, 0.9056], ["Mg", 0.8425, 0.6699, 0.8074], ["O", 0.0275, 0.3555, 0.7545], ["O", 0.1847, 0.1978, 0.7385], ["O", 0.6113, 0.4474, 0.7083], ["Si", 0.3004, 0.6481, 0.8654], ["O", 0.0391, 0.2507, 0.9598], ["O", 0.7551, 0.1193, 0.5073], ["O", 0.0007, 0.2117, 0.6891], ["O", 0.3641, 0.8769, 0.989], ["O", 0.9611, 0.8119, 0.5896], ["O", 0.5094, 0.0475, 0.597], ["O", 0.1873, 0.4649, 0.5276], ["O", 0.9879, 0.8231, 0.9667], ["Si", 0.4754, 0.7668, 0.6261], ["O", 0.5204, 0.4076, 0.9276], ["Si", 0.3843, 0.4451, 0.9147], ["Mg", 0.3382, 0.0166, 0.6241], ["Mg", 0.864, 0.8617, 0.6385], ["O", 0.6231, 0.1197, 0.9812], ["O", 0.5897, 0.012, 0.4559], ["Mg", 0.385, 0.9005, 0.7074], ["O", 0.9209, 0.6213, 0.9435], ["O", 0.386, 0.3985, 0.7337], ["O", 0.2823, 0.0034, 0.7594], ["Si", 0.3985, 0.7379, 0.4905], ["Si", 0.485, 0.1565, 0.5622], ["O", 0.6335, 0.4588, 0.5231], ["Si", 0.9676, 0.0674, 0.6873], ["O", 0.9242, 0.2, 0.8743], ["Si", 0.6861, 0.4131, 0.813], ["O", 0.6173, 0.439, 0.8554], ["O", 0.6398, 0.6044, 0.4274], ["O", 0.7314, 0.004, 0.5755], ["O", 0.2111, 0.9601, 0.8319], ["Si", 0.0698, 0.4771, 0.8528], ["O", 0.8164, 0.7526, 0.4535], ["O", 0.344, 0.1825, 0.567], ["O", 0.5805, 0.8218, 0.5969], ["O", 0.1742, 0.5702, 0.8624], ["O", 0.4539, 0.6211, 0.5134], ["Si", 0.5595, 0.398, 0.5611], ["Si", 0.1411, 0.5401, 0.5652], ["Mg", 0.5649, 0.4868, 0.6563], ["O", 0.6825, 0.9839, 0.7857], ["O", 0.2099, 0.0499, 0.964], ["Si", 0.0386, 0.5008, 0.7633], ["Mg", 0.6839, 0.9909, 0.7041], ["Si", 0.4275, 0.6938, 0.7808], ["O", 0.6946, 0.9523, 0.6485], ["O", 0.2499, 0.3172, 0.4656], ["Mg", 0.1969, 0.9193, 0.8876], ["O", 0.2946, 0.4508, 0.9521], ["O", 0.3395, 0.3521, 0.8789], ["Mg", 0.1998, 0.4949, 0.4694], ["Mg", 0.9449, 0.9491, 0.7583], ["O", 0.8141, 0.6601, 0.8705], ["O", 0.2821, 0.581, 0.6915], ["O", 0.1316, 0.6265, 0.9775], ["O", 0.51, 0.7995, 0.4678], ["O", 0.7799, 0.2952, 0.8254], ["Si", 0.9606, 0.7142, 0.7211], ["Si", 0.2211, 0.6557, 0.727], ["O", 0.6011, 0.8025, 0.8749], ["O", 0.4335, 0.3967, 0.5314], ["O", 0.1619, 0.7049, 0.558], ["O", 0.1083, 0.7387, 0.7143], ["O", 0.451, 0.0172, 0.8086], ["Si", 0.095, 0.2892, 0.716], ["O", 0.3581, 0.9059, 0.4278], ["O", 0.2867, 0.6867, 0.4627], ["O", 0.2846, 0.1819, 0.822], ["Si", 0.7407, 0.7934, 0.8772], ["O", 0.0708, 0.0061, 0.7193], ["Mg", 0.961, 0.2271, 0.817], ["Si", 0.7815, 0.2107, 0.8681], ["Si", 0.0041, 0.7195, 0.5557], ["O", 0.9024, 0.0559, 0.802], ["Si", 0.3113, 0.1, 0.9331], ["Si", 0.3147, 0.4352, 0.6926], ["Si", 0.6297, 0.1269, 0.4825], ["Mg", 0.0459, 0.9761, 0.5894], ["O", 0.3302, 0.7435, 0.7448], ["O", 0.9224, 0.7763, 0.7642], ["O", 0.9587, 0.4765, 0.8835], ["O", 0.5805, 0.2618, 0.5761], ["O", 0.397, 0.4115, 0.6549], ["O", 0.0258, 0.9649, 0.9063], ["Si", 0.8958, 0.8357, 0.4813], ["O", 0.8501, 0.0322, 0.7133], ["Si", 0.6417, 0.4043, 0.9017]]}, "definitions": "The barrier for holes is the channel's valence edge less the insulator's, and that for electrons is the insulator's conduction edge less the channel's. By our own rule, the glass's valence edge passes over one filled level for every 20 anions, which in oxides usually puts it 0.2 to 0.7 eV under the highest, and with nitrogen can put it further. Its conduction edge passes over up to as many empty levels that are spread over fewer than ten atoms.", "run_times": ["r²SCAN and HSE06 on the channel's crystal in our DFT code (8 atoms): 40 s on 16 vCPUs (AMD EPYC).", "melt, quench and vibrations of the glass with PET-MAD, 6 runs (119 atoms): 2,478 to 2,575 s each on 4 vCPUs (AMD EPYC).", "r²SCAN relaxation of the glass in our DFT code, 6 runs (119 atoms): 84 to 289 s each on 16 vCPUs (AMD EPYC).", "levels of the glass in our DFT code, once with HSE06 and twice with dielectric-dependent PBE0, 6 runs (119 atoms): 257 to 471 s each on 16 vCPUs (AMD EPYC, Intel Xeon).", "melt and quench of the insulator on the channel with PET-MAD, 10 runs (239 atoms): 712 to 1,628 s each on 16 vCPUs (AMD EPYC, Intel Xeon).", "r²SCAN relaxation of the stack in our DFT code, 10 runs (239 atoms): 138 to 617 s each on 16 vCPUs (AMD EPYC, Intel Xeon)."]}